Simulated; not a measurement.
{"formula": "LiBa2UTe5", "space_group": "Cmc2_1", "property": "refractive index and optical absorption", "method": {"name": "r²SCAN+rVV10 by independent particles, moved to HSE06's gap, without excitons, local fields, phonons or spin–orbit coupling", "program": "dft", "known_error": "We have no test on magnets, and in our tests on 54 other crystals with direct gaps over 1.2 eV, it missed the refractive index measured below the gap by 3% on average."}, "notes": ["Spin–orbit coupling, which is left out, splits a partly filled f shell, and may change the gap and this spectrum markedly.", "The onsets share the error of HSE06's gap. We have no test on such magnets, and in our tests on four magnetic dioxides of actinides HSE06 missed the measured gap by 0.3 eV on average.", "The remaining notes are on the crystal's structure and ground state.", "A partly filled 5f shell has several states in r²SCAN, and a calculation can end in one that is up to 0.1 eV per atom above the lowest, with another gap and another ranking of the magnetic orders.", "The ground state's moments on uranium are the spins alone, without the orbital moments that spin–orbit coupling brings. The real moments on uranium, and their order, may be quite different, or they may vanish.", "The ground state's band edges weren't searched for again with spin–orbit coupling, so its gap with that may be too wide. The ground state's two gaps alone don't show whether spin–orbit coupling has inverted the bands.", "r²SCAN+rVV10 can choose the wrong magnetic order, or give one to a crystal that really has none."], "caution": "Some of these results are doubtful; see the notes after them.", "values": {"refractive_index_at_long_wavelengths": 3.27, "electronic_permittivity": 10.7, "refractive_index_at_589_nm": 2.7, "refractive_index_at_589_nm_by_polarisation": {"along a": 2.63, "along b": 2.93, "along c": 2.54}, "birefringence_at_long_wavelengths": 0.388, "birefringence_at_589_nm": 0.392, "abbe_number": null, "onset_of_direct_absorption_at_1_per_μm_eV": 0.62, "onset_above_band_gap_eV": 0.18, "onset_of_direct_absorption_at_10_per_μm_eV": 1.29, "direct_absorption_at_589_nm_per_μm": 19, "efficiency_of_an_ideal_solar_cell_0.5_μm_thick_by_direct_absorption_percent": 11.0}, "structure": {"cell": {"a": 4.657, "b": 19.723, "c": 13.833}, "sites": [["Li", "4a", 0, 0.0594, 0], ["Ba", "4a", 0, 0.3786, 0.1299], ["Ba", "4a", 0, 0.3922, 0.7524], ["U", "4a", 0, 0.2945, 0.4277], ["Te", "4a", 0, 0.0023, 0.673], ["Te", "4a", 0, 0.1442, 0.4383], ["Te", "4a", 0, 0.1967, 0.0725], ["Te", "4a", 0, 0.212, 0.784], ["Te", "4a", 0, 0.4397, 0.3957]], "relaxed_in": "r²SCAN+rVV10", "starting_structure": "a calculated one from the Alexandria database"}, "ground_state": {"method": "r²SCAN+rVV10", "program": "dft", "energy_above_hull_meV_per_atom": 66, "magnetic_order": "antiferromagnetic"}, "notes_on_the_results": {"notes": ["Every transition is moved up by 0.22 eV, which makes the least direct gap 0.44 eV, as in HSE06. That is also its band gap.", "The transition across r²SCAN+rVV10's least direct gap is forbidden or nearly so: its Kane energy 2|p|²/m is under 0.01 eV. The first transition at that point whose mean Kane energy is 1 eV or more lies 2.43 eV higher.", "The polarisations' onsets lie close together: their spread, from where one reaches 1 per μm to where all do, is 0.08 eV.", "Up to 7 eV, the mean ε₂, smoothed, has peaks of 5.8 at 1.7 eV, 6.3 at 3.4 eV and 8.1 at 5.8 eV.", "Light of 589 nm lies above the direct gap, so the index there is the real part of a complex one, which we haven't tested and which can change fast with the wavelength. The mean index doesn't rise from 656 nm to 486, where it is 2.80 and 2.66, so it has no Abbe number.", "Sunlight (AM1.5G) offers 66.8 mA/cm² above the band gap of 0.44 eV, of which a film 500 nm thick on a mirror, with no reflection at its front, absorbs 63.0. With only the radiative loss of a perfect absorber with that gap, a film's efficiency would be 11.0%.", "In a magnet one shift for all transitions is crude, and those within an ion's own shell, which colour many such crystals, are missing. With uranium, spin–orbit coupling could lower the edge by as much as 1.2 eV. If p, d or f levels of uranium and Te form a band edge, spin–orbit coupling mixes them, which can brighten a weak or forbidden transition, though not one that parity forbids. r²SCAN+rVV10 misplaces the f levels of uranium, so the transitions from or to them are unreliable.", "The order of its spins splits polarisations that the given structure makes alike, so the spread of the onsets is unsure, and the birefringence may owe something to that order.", "The remaining notes are on the crystal's structure and ground state.", "One compound that might be among its lowest competing phases, BaUTe₄ (from the Materials Project, space group C2/m, with 12 atoms in its primitive cell), went uncalculated, so the energy above the hull may be too low.", "In r²SCAN+rVV10, a gap as narrow as this crystal's is often half the real one, or less."]}, "run_times": {"this_property": ["HSE06 single point with band energies, 3 runs (36 atoms, 4 k-points, spin-polarised): from 41 min to 73 min (both of those: bands at 2 k-points) on 32 vCPUs, summing to 3.1 h.", "PBEsol+U single point, with its SCF unconverged, 2 runs (36 atoms, 4 k-points, spin-polarised): 4.3 to 21 min each on 4 vCPUs.", "PBEsol+U single point (36 atoms, 4 k-points, spin-polarised): 7.3 min on 16 vCPUs (AMD EPYC).", "PBEsol+U search for the lowest filling of the orbitals, with its SCF unconverged (36 atoms, 4 k-points, spin-polarised, light settings): 16 min on 4 vCPUs (AMD EPYC).", "r²SCAN+rVV10 single point with independent-particle optics (36 atoms, 36 k-points, 303 empty bands, spin-polarised): 2.4 h on 32 vCPUs (AMD EPYC).", "r²SCAN+rVV10 single point with independent-particle optics (36 atoms, 36 k-points, 1 k-point for the optics, 136 empty bands, spin-polarised): 19 min on 16 vCPUs (AMD EPYC).", "Together these used 185 vCPU-hours."]}}